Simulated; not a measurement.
{"formula": "KCaFeCl5", "space_group": "C2/c", "property": "magnetic ordering temperature, exchange couplings and magnons", "method": {"name": "r²SCAN+U+rVV10 (U = 2.5 eV on Fe) fit to collinear orders' energies, with a classical Monte Carlo", "program": "The DFT code and UppASD 6.0.2", "known_error": "On oxides and fluorides with a U it was mostly too low, and came within a quarter of the measured ordering temperature for 7 of 9 in our first test but only 1 of 11 in a second, where it gave 0.1 to 2 times the measured one, and it was far too high for a ferromagnetic iodide."}, "notes": ["These values belong to the calculated collinear order, which may well not be the real one, and another order would have others.", "The couplings are from the energies of collinear orders, with the relaxed crystal held. 15 runs were made, in cells of up to 32 atoms. The k-meshes have 12 to 24 points.", "The Curie–Weiss temperature is much rougher than an ordering temperature, and can have the wrong sign where couplings compete.", "A coupling's neighbours are the number of such pairs that an atom of its first site has, on average.", "With the same couplings, quantum spins S would have mean-field and Curie–Weiss temperatures (S + 1)/S times as large as these classical ones.", "With a U the couplings and magnons may still be too strong. Classical spins order too low, which can hide that in the temperature.", "The remaining notes are on the crystal's structure and ground state.", "In our tests on five chlorides and bromides, the gap in r²SCAN with a U was up to 1.5 eV too narrow.", "r²SCAN+U+rVV10 can choose the wrong magnetic order, or give one to a crystal that really has none."], "caution": "Some of these results are doubtful; see the notes after them.", "values": {"neel_temperature_K": null, "mean_field_temperature_K": 1.3, "curie_weiss_temperature_K": -1.4, "model_keeps_the_order": true, "magnon_bandwidth_meV": 0.2, "mean_spins_with_what_they_induce_μB": {"Fe": 4.0}, "chief_couplings": [{"pair": "Fe–Fe", "distance_Å": 5.37, "neighbours": 2, "spins": "parallel", "J_meV": 0.01}, {"pair": "Fe–Fe", "distance_Å": 6.43, "neighbours": 2, "spins": "opposed", "J_meV": 0.01}, {"pair": "Fe–Fe", "distance_Å": 7.32, "neighbours": 4, "spins": "opposed", "J_meV": -0.08}, {"pair": "Fe–Fe", "distance_Å": 7.74, "neighbours": 2, "spins": "parallel", "J_meV": -0.02}, {"pair": "Fe–Fe", "distance_Å": 8.92, "neighbours": 2, "spins": "opposed", "J_meV": -0.02}]}, "structure": {"cell": {"a": 8.661, "b": 11.808, "c": 9.582, "beta": 111.93}, "sites": [["K", "4e", 0, 0.348, 0.25], ["Ca", "4a", 0, 0, 0], ["Fe", "4e", 0, 0.6814, 0.25], ["Cl", "4e", 0, 0.0912, 0.25], ["Cl", "8f", 0.1227, 0.2085, 0.6199], ["Cl", "8f", 0.174, 0.4341, 0.9427]], "relaxed_in": "r²SCAN+U+rVV10 (U = 2.5 eV on Fe)", "starting_structure": "a calculated one from the Alexandria database"}, "ground_state": {"method": "r²SCAN+U+rVV10", "program": "dft", "energy_above_hull_meV_per_atom": 58, "magnetic_order": "antiferromagnetic", "kind_of_order_is_decided_in_this_method": false}, "notes_on_the_results": {"notes": ["They are fitted to E = −Σ J e·e over pairs of unit vectors, so a positive J favours parallel spins. There are 6 couplings, out to 8.9 Å, which take in those of longer bonds. Of the couplings, 1 is too small to tell from none, and taken as none. The fit misses the energies by 0.01 meV per spin, where those energies span 0.36 meV per spin.", "All of one atom's couplings add up to: Fe +0.34 meV. In such a sum each counts as positive where it favours this order. In the model, parallel spins lie 0.36 meV per spin above this order, with the structure held.", "This order isn't quite stable in the model, but cooling it in UppASD finds nothing that is lower by a thousandth of its energy.", "In a classical Monte Carlo (UppASD) it orders at 0.72 K, against 1.3 K in mean field. In one direction the order has next to no stiffness, so the Monte Carlo's figure depends much on the shape of the sample that was simulated, and isn't given as a value.", "The magnons are from linear spin-wave theory without anisotropy, and long waves travel at 0.11 km/s in the fastest direction. The long waves' speed in the slowest direction couldn't be settled. But the long waves depend too much on distant couplings for that to be given as a value.", "The remaining notes are on the crystal's structure and ground state.", "The magnetic order is undecided, since the lowest states are too close to rank with confidence.", "The gap depends on the order: in r²SCAN+U+rVV10 and on the same k-points, another state, with a net moment of 4.0 μB per formula unit, has a gap that is 0.06 eV narrower."]}, "run_times": {"this_property": ["r²SCAN+U+rVV10 single point, 15 runs (spin-polarised): from 12 s (16 atoms, 24 k-points) to 40 s (32 atoms, 18 k-points) on 16 vCPUs (Intel Xeon), summing to 6.5 min.", "UppASD, classical Heisenberg Monte Carlo temperature scan with the model's ground state and spin waves (4 spins and 24 couplings per cell, supercells of some thousands of spins): 18 s on 16 vCPUs (AMD EPYC).", "Together these used 1.8 vCPU-hours."]}}